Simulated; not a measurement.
{"formula": "LiCrSnCl6", "space_group": "P-31c", "property": "magnetic ground state among collinear orders", "method": {"name": "r²SCAN+U (U = 1 eV on Cr)", "program": "dft", "known_error": "On oxides and halides with a U in our tests, it told rightly whether a magnet has a net moment or is an antiferromagnet in 158 of 184, missed measured ordered moments by 0.3 μB on average, and gave an order to 10 of 11 that really have none. Its competing phases and elements may have used any of our builds. Put on one zero, their energies agreed within 0.13 meV per atom in nine of ten, but about one magnetic run in fifty ended in another state."}, "notes": ["The moments are spins alone, and a site's is that within a sphere whose radius is about 0.4 of its atom's shortest bond.", "The values with spin–orbit coupling rest on a further run, with no atom moved and the spins started along c. All the others leave it out.", "In our tests on five chlorides and bromides, the gap in r²SCAN with a U was up to 1.5 eV too narrow.", "The nearest spins form triangles, whose three spins can't all be opposed. So a non-collinear order, which this search leaves out, may be lower."], "caution": "Some of these results are doubtful; see the notes after them.", "values": {"magnetic_order": "antiferromagnetic", "kind_of_order_is_decided_in_this_method": true, "net_moment_μB_per_formula_unit": 0.0, "site_moments_μB": {"Cr": [2.76, -2.76]}, "with_spin_orbit": {"sizes_of_spin_moments_μB": {"Cr": 2.76}}, "without_it_on_the_same_k_points": {"sizes_of_spin_moments_μB": {"Cr": 2.76}}, "list_of_orders": [{"order": "the ground state's order (spins opposed in 2/3 of the Cr–Cr pairs at 6.37 Å and 2/3 at 7.06 Å)", "energy_meV_per_magnetic_atom": -1.2}, {"order": "spins opposed in 2/3 of the Cr–Cr pairs at 6.37 Å and half at 7.06 Å", "energy_meV_per_magnetic_atom": -1.1}, {"order": "spins opposed in 2/3 of the Cr–Cr pairs at 6.37 Å and 1/3 at 7.06 Å", "energy_meV_per_magnetic_atom": -0.9}, {"order": "spins opposed in none of the Cr–Cr pairs at 6.37 Å and all at 7.06 Å", "energy_meV_per_magnetic_atom": -0.3}, {"order": "parallel spins", "energy_meV_per_magnetic_atom": 0}]}, "structure": {"cell": {"a": 6.373, "c": 12.058}, "sites": [["Li", "2c", "1/3", "2/3", 0.25], ["Cr", "2d", "2/3", "1/3", 0.25], ["Sn", "2b", 0, 0, 0], ["Cl", "12i", 0.02, 0.3729, 0.6371]], "relaxed_in": "r²SCAN+U (U = 1 eV on Cr)", "starting_structure": "a calculated one from the Alexandria database"}, "ground_state": {"method": "r²SCAN+U", "program": "dft", "energy_above_hull_meV_per_atom": 35}, "notes_on_the_results": {"notes": ["By their coarse meshes of k-points, the list's energies can be several meV off.", "Spins are opposed in 2/3 of the Cr–Cr pairs at 6.37 Å and in 2/3 at 7.06 Å. The spins form alternating (110) layers, 3.2 Å apart. With its spins parallel, the net moment is 3.00 μB per formula unit, which counts the spin outside the spheres too.", "This is the lowest state found from seven collinear starts. The list's distances and energies, per Cr, are from rougher runs with fewer k-points, on the structure relaxed from parallel spins. With the full k-points, and relaxed only where that promised a gain, this state lies 1.2 meV per Cr below parallel spins. Relaxing this order promised next to no gain, so its structure is the one to which the parallel start relaxed. The list leaves out further states, from −0.1 up."]}}